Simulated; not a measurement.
{"subject": "Diffusion of one Re adatom on bare β-Si₃N₄(0001)", "series": ["Adatoms on bare β-Si₃N₄(0001), in which the adatom changes", "Re adatoms on bare faces of compounds and semiconductors, in which the substrate changes"], "substrate": "The cell has H₁₈N₆₀Si₄₅ and one adatom, in 13.16 × 13.16 Å at 120°, and is 22.8 Å high. The slab was cut from the bulk crystal, with five atomic planes. Its lowest layers are held at the bulk's places, and their cut bonds are capped with H. Its top was annealed with the learned potential PET-MAD-S 1.6, and r²SCAN+rVV10 then chose among several forms. Its lattice constants are r²SCAN+rVV10's. This is the cleaved face, whose threefold Si and twofold N atoms have states in the gap. The crystal's own narrow channels run straight through the slab, to its held back. So a structure in which the slab's atoms have moved far can count some of that gain as binding. The clean slab was relaxed in each semilocal method, also from one random shake, which found nothing lower by over 0.02 eV.", "method": {"r²SCAN+rVV10": "Plane-wave PAW in the DFT code, with a cutoff of 510 eV (the middle of a smooth one), 2 × 2 k-points centred on Γ, Gaussian smearing of 0.01 eV extrapolated to zero, and a dipole correction. Spin is collinear, with a free moment. Each site and saddle is converged to 0.03 eV/Å on DFT's own forces, and each saddle's DFT curvature along its path is negative or nearly zero, unless a doubt says otherwise. Forces had an SCF tolerance of 1e-6 eV an atom, which is looser than the default. Each energy had the default, and the program's search for lower electronic states.", "rev-vdW-DF2": "Converged in the same way in the same cell, with a cutoff of 510 eV. Its points began at r²SCAN+rVV10's, and it had no search of its own for other sites or paths.", "PBEsol": "Converged in the same way in the same cell, with a cutoff of 510 eV. Its points began at r²SCAN+rVV10's, and it had no search of its own for other sites or paths.", "HSE06+D3(BJ)": "Single points on r²SCAN+rVV10's structures, at 510 eV, with the search for lower electronic states. D3 has its published weights, under which its coefficients can jump along a path, so the barriers are HSE06's without it. Only each route's highest saddle was repeated.", "search": "The learned potential PET-MAD-S v1.6.0 and then PET-OMat-S v1.0.0, corrected to this case's 112 r²SCAN+rVV10 points, proposed the structures. From 17 unlike places it found 21 sites and traced 71 paths between sites. Exchange with the surface's atoms isn't covered. Every energy here is DFT's, but which sites a saddle joins, and the stability of each point in other directions, rest on that corrected potential. Routes that stop at a minimum beneath the surface weren't sought.", "left_out": "The energies have no zero-point or thermal part, and no spin–orbit coupling. The cell is neutral, and the surface has no defects but those named."}, "known_errors": ["Against 87 measured barriers on flat faces, mostly of metals, r²SCAN+rVV10's median error is 26% (0.08 eV), more often too high than too low, which misses our mark of 20%. Between cases that share an adatom or a substrate and differ by over 0.1 eV, it has the right order in 169 of 186 pairs, with a mean error of 47% of the mean difference. The measurements have errors too, and those of different laboratories sometimes differ severalfold. Only 9 of them aren't on metals (Ge(001), Si(001), TiO2(110), graphene), and there the median error is 31% (0.09 eV), or 26% in PBEsol.", "Against 26 measured adsorption energies of metal atoms, nearly all on metals, r²SCAN+rVV10's median error is 26% (0.53 eV; always guessing the measured median gives 15%), and it binds too strongly in 21. That misses our mark of 10%.", "A harder search from other starts, begun on another potential, was made for 19 random cases of this sort (4 slower ones, on the less symmetric faces above all, had not ended, and may do worse). It changed 1 of 18 barriers by over 0.03 eV (+0.12 eV), and 3 more had a value in only one of the searches. Rearranged structures are only met by chance, and it met one over 0.1 eV below the usual search's lowest in 4 of those cases. In one its lowest site was 0.1 eV (3%) lower.", "Thicker or wider slabs of this sort weren't tried with an adatom."], "meanings": "An adsorption energy is from the clean slab and the free atom, and is negative where the atom binds. A barrier for hopping is the highest saddle on the lowest route that was found from the adatom's lowest site to a copy of it, less that site's energy. A structure counts as rearranged, and not as a site, if an atom of the slab has left its place, or if the adatom lies over 2 Å below where it would touch the slab from above (by covalent radii).", "doubts": ["Some of these results are doubtful; see the notes after them."], "energies_eV": {"barrier for hopping, in the easiest direction": {"r²SCAN+rVV10": 3.032, "rev-vdW-DF2": 3.312, "PBEsol": 3.665, "HSE06": 2.962}, "adsorption energy": {"r²SCAN+rVV10": -5.849, "rev-vdW-DF2": -5.942, "PBEsol": -6.61, "HSE06+D3(BJ)": -5.54}, "adsorption energy in the rearranged structure": {"r²SCAN+rVV10": -6.401}}, "agreement_between_methods": ["The barrier for hopping spans 0.703 eV among these 4 methods, or 22% of their mean size.", "The adsorption energy spans 1.070 eV among these 4 methods, or 18% of their mean size.", "They agree on the sign of each energy that more than one of them gives."], "rates_per_second": {"about": "At 25, 100, 250 and 400 °C, for crossing one copy of that saddle from the site that its barrier counts from, by transition-state theory with no tunnelling or recrossing. Every method takes r²SCAN+rVV10's prefactors, which treat the adatom alone, on a held slab, as a quantum harmonic oscillator. The prefactors haven't been checked against measurements, and an error of 0.1 eV in a barrier changes a rate 49-fold at 25 °C and 5.6-fold at 400 °C.", "hopping, in the easiest direction": {"prefactor": "6.0e12, 5.9e12, 5.8e12, 5.8e12 (from vibrations of 2.9, 4.2 and 6.7 THz at the site, and 2.7 and 5.2 THz across the saddle)", "r²SCAN+rVV10": "3.4e-39, 6.6e-29, 3.6e-17, 1.2e-10", "rev-vdW-DF2": "6.2e-44, 1.1e-32, 7.2e-20, 9.3e-13", "PBEsol": "6.7e-50, 1.9e-37, 2.9e-23, 2.1e-15", "HSE06": "5.1e-38, 5.8e-28, 1.7e-16, 3.9e-10", "fastest_over_slowest": "7.6e11, 3.1e9, 5.9e6, 1.8e5"}}, "routes_in_r²SCAN+rVV10": {"barrier for hopping, in the easiest direction": "Routes of this height span the whole plane. On the corrected potential one of them has 11 moves, of 0.5, 0.1, 0.3, 0.4, 1.2, 1.9, 0.2, 2.2, 1.9, 1.2 and 0.4 Å, and advances by (-6.6, 3.8) Å. A move of under 0.3 Å is the surface's own rearrangement, such as a dimer's flip."}, "sites_and_saddles_in_r²SCAN+rVV10": {"lowest site": {"nearest_neighbours_A": "1 N at 1.93, 1 N at 2.00, 1 N at 2.40, 1 Si at 2.58, 1 Si at 2.71", "height_over_the_clean_slab's_outermost_atom_A": 0.25, "most_displaced_atom_of_the_slab": "N, by 1.11 Å, with its neighbours 1 Si at 1.85, 1 Si at 1.88, 1 Re at 1.93 Å", "adatom's_Bader_charge_e": 1.28, "adatom's_Hirshfeld_moment_muB": 2.1, "cell's_moment_muB": 1.0, "highest_filled_and_lowest_empty_level_at_the_sampled_k_points_from_the_vacuum_eV": {"r²SCAN+rVV10": [-5.42, -4.46], "HSE06+D3(BJ)": [-5.74, -4.13]}, "atoms_around_the_adatom_A": "Re 0.00 0.00 0.00; N 1.83 0.50 -0.36; N -1.69 -0.84 -0.67; N -0.07 2.33 -0.56; Si -2.44 0.67 -0.51; Si 0.72 -2.58 -0.42; N 0.29 -1.96 -2.02; Si 1.60 2.35 -0.66; Si -1.44 -1.79 -2.05; N -2.17 1.51 -2.00; Si 2.79 0.40 -1.94; Si -1.03 2.82 -1.90; N 2.31 2.02 -2.17; N -1.88 -0.90 -3.45; N 2.32 -3.31 -0.22; N 2.28 -0.51 -3.36; Si 1.30 -1.95 -3.41"}, "saddle of the hop": {"energy_over_the_lowest_site_eV": 3.032, "nearest_neighbours_A": "1 N at 1.97, 1 N at 2.40, 1 N at 2.59, 1 Si at 2.77", "height_over_the_clean_slab's_outermost_atom_A": 0.66, "most_displaced_atom_of_the_slab": "Si, by 0.39 Å", "adatom's_Bader_charge_e": 0.93, "adatom's_Hirshfeld_moment_muB": 3.98, "cell's_moment_muB": 3.0, "highest_filled_and_lowest_empty_level_at_the_sampled_k_points_from_the_vacuum_eV": {"r²SCAN+rVV10": [-5.19, -4.26], "HSE06+D3(BJ)": [-5.31, -3.95]}, "adatom's_rough_share_of_the_motion_along_the_path": 0.89, "atoms_around_the_adatom_A": "Re 0.00 0.00 0.00; N 0.36 1.70 -0.93; N 0.20 -0.61 -2.31; N -1.86 -1.59 -0.86; Si 0.93 0.99 -2.41; Si -1.55 -0.79 -2.36; N 2.08 -2.04 -0.87; Si 1.23 -2.05 -2.32; N -2.19 0.80 -2.41; Si -0.19 3.34 -0.81; Si -2.82 1.73 -1.11; N 2.61 0.75 -2.40; Si 3.52 0.90 -0.89; N -1.99 3.16 -0.68; N 0.13 -3.40 -2.39; Si -2.75 -2.94 -1.10"}, "other site 1": {"energy_over_the_lowest_site_eV": 0.097, "nearest_neighbours_A": "1 N at 2.05, 1 N at 2.22, 1 N at 2.32, 1 Si at 2.44, 1 Si at 2.45", "height_over_the_clean_slab's_outermost_atom_A": 0.31, "most_displaced_atom_of_the_slab": "N, by 0.43 Å", "adatom's_Bader_charge_e": 0.94, "adatom's_Hirshfeld_moment_muB": 2.67, "cell's_moment_muB": 3.0, "highest_filled_and_lowest_empty_level_at_the_sampled_k_points_from_the_vacuum_eV": {"r²SCAN+rVV10": [-5.28, -3.86]}, "atoms_around_the_adatom_A": "Re 0.00 0.00 0.00; N -0.15 1.93 -0.66; N -1.48 -1.54 -0.62; N 1.90 -1.20 -0.58; Si 1.54 1.82 -0.52; Si -2.39 -0.10 -0.53; N -2.21 0.75 -2.07; Si -1.14 2.11 -2.03; Si 1.38 -2.72 -0.82; N 2.13 1.14 -2.04; Si 2.72 -0.48 -1.96; Si -1.39 -2.54 -1.98; N 0.32 -2.91 -2.10; N -0.14 2.07 -3.48; N 2.26 3.46 -0.29"}, "other site 2": {"energy_over_the_lowest_site_eV": 0.123, "nearest_neighbours_A": "1 N at 1.79, 1 N at 1.99, 1 Si at 2.50", "height_over_the_clean_slab's_outermost_atom_A": 0.35, "most_displaced_atom_of_the_slab": "Si, by 1.19 Å, with its neighbours 1 N at 1.74, 1 N at 1.76, 1 N at 1.79, 1 Re at 2.50, 1 Si at 2.53 Å", "adatom's_Bader_charge_e": 1.14, "adatom's_Hirshfeld_moment_muB": 1.96, "cell's_moment_muB": 1.0, "highest_filled_and_lowest_empty_level_at_the_sampled_k_points_from_the_vacuum_eV": {"r²SCAN+rVV10": [-5.55, -4.47]}, "atoms_around_the_adatom_A": "Re 0.00 0.00 0.00; N -1.10 1.28 -0.59; N 1.35 -1.26 -0.74; Si 1.70 1.73 -0.59; Si 0.30 -2.60 -0.48; N 1.36 1.00 -2.15; Si 2.00 -0.62 -2.16; N -2.75 -1.78 -0.59; Si -1.95 1.93 -2.00; N -0.55 -2.79 -2.04; Si -3.52 -0.41 -0.84; N 1.50 3.44 -0.32; N -3.11 0.64 -2.10; Si -2.28 -2.61 -1.99; Si 0.75 1.83 -3.52; N 3.47 1.96 -0.68; N 1.42 -1.44 -3.55; N -0.99 1.94 -3.47"}, "other site 3": {"energy_over_the_lowest_site_eV": 0.336, "nearest_neighbours_A": "1 N at 1.79, 1 N at 2.02, 1 N at 2.18, 1 Si at 2.30", "height_over_the_clean_slab's_outermost_atom_A": 0.04, "most_displaced_atom_of_the_slab": "Si, by 1.26 Å, with its neighbours 1 N at 1.72, 1 N at 1.76, 1 N at 1.83, 1 Re at 2.30 Å", "adatom's_Bader_charge_e": 0.86, "adatom's_Hirshfeld_moment_muB": 0.65, "cell's_moment_muB": 1.0, "highest_filled_and_lowest_empty_level_at_the_sampled_k_points_from_the_vacuum_eV": {"r²SCAN+rVV10": [-5.26, -4.08]}, "atoms_around_the_adatom_A": "Re 0.00 0.00 0.00; N 1.67 0.60 -0.24; N -1.99 -0.15 -0.37; N -0.04 -1.33 -1.72; Si 0.48 -2.24 -0.22; Si -1.82 -1.11 -1.77; Si -2.80 1.37 -0.24; Si 2.49 0.99 -1.72; N -0.40 3.36 -0.30; Si 1.20 3.30 -0.46; N 2.05 -2.91 0.00; Si 0.96 -1.29 -3.19; N -2.45 2.15 -1.77; N 1.95 0.12 -3.16; N 1.91 2.61 -1.85; N -0.24 -3.83 -0.38; N -2.18 -0.27 -3.22; N -2.43 -2.70 -1.67; Si -1.34 3.49 -1.69"}, "rearranged structure": {"energy_over_the_lowest_site_eV": -0.551, "nearest_neighbours_A": "1 N at 1.75, 1 N at 2.14, 1 N at 2.36, 1 Si at 2.40", "height_over_the_clean_slab's_outermost_atom_A": -0.09, "most_displaced_atom_of_the_slab": "N, by 1.83 Å, with its neighbours 1 Re at 1.75 Å", "adatom's_Bader_charge_e": 0.9, "adatom's_Hirshfeld_moment_muB": 0.01, "cell's_moment_muB": 1.0, "highest_filled_and_lowest_empty_level_at_the_sampled_k_points_from_the_vacuum_eV": {"r²SCAN+rVV10": [-5.62, -4.17]}, "atoms_around_the_adatom_A": "Re 0.00 0.00 0.00; N 0.95 1.24 0.80; N -2.10 -0.31 -0.24; N -0.38 -1.64 -1.65; Si 0.26 -2.38 -0.13; Si 1.92 0.55 -1.56; Si 0.76 2.76 -0.15; Si -2.10 -1.41 -1.62; N -0.89 2.87 -0.20; N 1.48 2.23 -1.66; Si -3.20 0.93 -0.38; N 1.57 -0.26 -3.09; Si 0.59 -1.66 -3.09; N 1.75 -3.21 0.16; N -2.90 1.86 -1.73; Si -1.73 3.18 -1.60; N 3.69 0.70 -1.48; N -0.57 -4.00 -0.25; N -2.57 -0.60 -3.08"}}, "clean_surface": {"band_edges_on_a_Γ_centred_3x3_mesh_from_the_vacuum_eV": {"r²SCAN+rVV10": [-6.19, -3.34], "HSE06+D3(BJ)": [-6.75, -3.02]}, "the_same_at_the_k_points_of_the_adatom's_runs,_which_can_miss_the_edges": {"r²SCAN+rVV10": [-6.19, -3.35], "HSE06+D3(BJ)": [-6.75, -3.03]}}, "free_atom": {"moment_muB": {"r²SCAN+rVV10": 5.0, "rev-vdW-DF2": 5.0, "PBEsol": 5.0, "HSE06+D3(BJ)": 5.0}}, "notes_on_the_results": {"doubts": ["The search in r²SCAN+rVV10 stopped at its limit of paths or time, with rival routes untraced, so a barrier may be too high, and the direction that is called the easiest is only the easiest that was found.", "The search met a structure in which the atom has gone beneath the surface, or displaced or reacted with its atoms, and which is 0.55 eV lower in r²SCAN+rVV10. So any barriers are those of a metastable adatom, and the barrier to that structure, which wasn't calculated, may be lower.", "For the lowest site, the program warned in HSE06+D3(BJ) that D3's coefficients switch near this geometry, which affects the adsorption energy.", "In r²SCAN+rVV10, rev-vdW-DF2, PBEsol and HSE06+D3(BJ) the spin differs between a site and its saddle. The barrier assumes that it changes freely, and a crossing of the two states elsewhere on the path could lie higher."]}, "run_times": ["r²SCAN+rVV10 relaxation of a clean slab (123 atoms): 97 s on 16 vCPUs (AMD EPYC).", "search for sites and paths on the learned potential PET-MAD-S v1.6.0 (124 atoms): 1,948 s on 16 vCPUs (Intel Xeon).", "r²SCAN+rVV10 single points that steer the search in the DFT code, 18 runs (124 atoms): 12 to 42 s each on one H100.", "search for sites and paths on the learned potential PET-OMat-S v1.0.0, corrected to the DFT points so far, 7 runs (124 atoms): 4,465 to 22,880 s each on 16 vCPUs (AMD EPYC, Intel Xeon).", "r²SCAN+rVV10 points that settle a minimum, and its search for lower states, in the DFT code, 5 runs (124 atoms): 47 to 95 s each on one H100.", "r²SCAN+rVV10 points that settle a saddle, and its search for lower states, in the DFT code, 5 runs (124 atoms): 61 to 358 s each on one H100.", "r²SCAN+rVV10 single point of a clean slab, with the search for lower states, in the DFT code (123 atoms): 93 s on 16 vCPUs (AMD EPYC).", "r²SCAN+rVV10 states of a free atom in the DFT code (1 atoms): 32 s on 8 vCPUs (AMD EPYC).", "r²SCAN+rVV10 single point of a clean slab, for its band edges, in the DFT code (123 atoms): 9 s on one H200.", "r²SCAN+rVV10 single points for the adatom's vibrations in the DFT code, 2 runs (124 atoms): 24 to 30 s each on one H100.", "rev-vdW-DF2 relaxation of a clean slab, 2 runs (123 atoms): 43 to 146 s each on 16 vCPUs (AMD EPYC).", "rev-vdW-DF2 single point of a clean slab, with the search for lower states, in the DFT code (123 atoms): 86 s on 16 vCPUs (AMD EPYC).", "rev-vdW-DF2 states of a free atom in the DFT code (1 atoms): 25 s on 8 vCPUs (AMD EPYC).", "rev-vdW-DF2 points that settle a saddle, and its search for lower states, in the DFT code (124 atoms): 61 s on one H100.", "rev-vdW-DF2 points that settle a minimum, and its search for lower states, in the DFT code, 3 runs (124 atoms): 36 to 49 s each on one H100.", "PBEsol relaxation of a clean slab, 2 runs (123 atoms): 29 to 96 s each on 16 vCPUs (AMD EPYC).", "PBEsol single point of a clean slab, with the search for lower states, in the DFT code (123 atoms): 79 s on 16 vCPUs (AMD EPYC).", "PBEsol states of a free atom in the DFT code (1 atoms): 14 s on 8 vCPUs (AMD EPYC).", "PBEsol points that settle a saddle, and its search for lower states, in the DFT code (124 atoms): 45 s on one H100.", "PBEsol points that settle a minimum, and its search for lower states, in the DFT code, 3 runs (124 atoms): 34 to 58 s each on one H100.", "HSE06+D3(BJ) single point of a clean slab, with the search for lower states, in the DFT code (123 atoms): 34 s on one H100.", "HSE06+D3(BJ) states of a free atom in the DFT code (1 atoms): 29 s on 8 vCPUs (AMD EPYC).", "HSE06+D3(BJ) single point of a clean slab, for its band edges, in the DFT code (123 atoms): 9 s on one H100.", "HSE06+D3(BJ) single points, with the search for lower states, in the DFT code (124 atoms): 88 s on one H100."]}